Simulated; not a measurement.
{"formula": "Co3Ir", "space_group": "Cmmm", "property": "Mössbauer parameters", "of": {"nucleus": "193Ir"}, "method": {"name": "r²SCAN", "program": "dft", "known_error": "These runs use the DFT code's usual PAW data, as the ground state did."}, "notes": ["The hyperfine field rests on the calculated magnetic order, leaves out its orbital and dipolar parts, which can be as large, and isn't given as a value. It has hardly been tested at this nucleus, and may be several times off.", "Spin–orbit coupling is left out, which can move the gradients at and beside Ir. In our tests it moved some heavy elements' by next to nothing, and Bi's in Bi₂Se₃ by over half.", "The gradients are those of the magnetic state, whose order, uneven filling of the orbitals or slight distortion can give a site a gradient or an asymmetry that the structure's symmetry forbids.", "The remaining notes are on the crystal's structure and ground state.", "r²SCAN puts the magnetic metals Cr, Fe and Co too low in energy beside many of their compounds, so one that has been made can seem unstable, most of all where that element is among its competing phases.", "The magnetic orders were compared without spin–orbit coupling, which is strong on Ir, and can change which is lowest.", "r²SCAN can give a metal moments that are too large, or that the real one lacks, and can choose the wrong order."], "caution": "The crystal's structure or ground state is in some doubt; see the notes after the results.", "values": {"sites": {"Ir": {"isomer_shift_mm_per_s": 0.88, "quadrupole_splitting_mm_per_s": -1.57, "Vzz_1e21_V_per_m2": -9.9, "asymmetry": 0.39, "Vzz_axis": "along c (towards a neighbouring Ir)", "contact_hyperfine_field_T": null}}}, "structure": {"cell": {"a": 5.147, "b": 7.13, "c": 2.63}, "sites": [["Co", "2a", 0, 0, 0], ["Co", "4f", 0.25, 0.25, 0.5], ["Ir", "2b", 0.5, 0, 0]], "relaxed_in": "r²SCAN", "starting_structure": "a calculated one from the Alexandria database"}, "ground_state": {"method": "r²SCAN", "program": "dft", "energy_above_hull_meV_per_atom": 39, "magnetic_order": "ferromagnetic"}, "notes_on_the_results": {"notes": ["The parameters are for atoms at rest. Velocities are for the γ ray of 73 keV. The splitting has the sign of eQVzz, for the ground level's tabulated quadrupole moment Q of +751 mb (Stone, IAEA, INDC(NDS)-0833, 2021).", "At Ir the calculation gives a contact hyperfine field of −58.4 T, counted as positive along the crystal's net spin moment.", "By Löwdin's projections in the DFT code, Ir's d orbitals hold 8.09 electrons, and dxy + dx²−y² − (dxz + dyz)/2 − dz² is +0.09, with z along the axis of Vzz. These counts move charge from anions to cations, so they compare only between sites with like neighbours, and to about 0.03 electron. A positive imbalance makes Vzz more positive, but uneven p orbitals, which aren't counted, often outweigh it.", "The isomer shift is against Ir metal, from the density at the nucleus by a straight line that is fitted to the measured shifts of 7 sites. So few sites make the known error itself unsure, and five of them are complex ions, which we calculated in salts of our own choice.", "The remaining notes are on the crystal's structure and ground state.", "Another structure of this formula, one built by analogy with a form of Mn₃Ir, in space group P6_3/mmc, lies 23 meV per atom below the crystal."]}, "run_times": {"this_property": ["r²SCAN single point with electric field gradients (4 atoms, 20,328 k-points, spin-polarised): 91 s on 16 vCPUs (Intel Xeon).", "r²SCAN single point with electric field gradients on a coarser k-mesh as a check (4 atoms, 8,192 k-points, spin-polarised): 91 s on 16 vCPUs (Intel Xeon).", "r²SCAN single point (4 atoms, 4,394 k-points, spin-polarised): 58 s on 16 vCPUs (AMD EPYC).", "Together these used 64 vCPU-minutes."]}}